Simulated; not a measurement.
{"formula": "ZnNiF5", "space_group": "C2/c", "property": "refractive index and optical absorption", "method": {"name": "r²SCAN+U by independent particles, moved to HSE06's gap, without excitons, local fields, phonons or spin–orbit coupling", "program": "dft", "known_error": "We have no test on magnets, and in our tests on 54 other crystals with direct gaps over 1.2 eV, it missed the refractive index measured below the gap by 3% on average."}, "notes": ["The onsets share the error of HSE06's gap. In our tests on 44 magnetic insulators of 3d metals, HSE06 missed the measured gap, mostly an edge of absorption, by 0.7 eV on average, and was usually too wide.", "The remaining notes are on the crystal's structure and ground state.", "In our tests on five chlorides and bromides, the gap in r²SCAN with a U was up to 1.5 eV too narrow. We have tested no fluoride, whose gap may be several eV too narrow.", "r²SCAN+U can choose the wrong magnetic order, or give one to a crystal that really has none."], "caution": "Some of these results are doubtful; see the notes after them.", "values": {"refractive_index_at_long_wavelengths": 1.76, "electronic_permittivity": 3.08, "refractive_index_at_589_nm": 1.84, "refractive_index_at_589_nm_by_polarisation": {"along c": 1.59, "along b": 1.82, "perpendicular to the bc plane": 2.07}, "birefringence_at_long_wavelengths": 0.372, "birefringence_at_589_nm": 0.479, "abbe_number": 11, "onset_of_direct_absorption_at_1_per_μm_eV": 3.31, "onset_above_band_gap_eV": 0.19, "onset_of_direct_absorption_at_10_per_μm_eV": 3.52, "direct_absorption_at_589_nm_per_μm": 0, "efficiency_of_an_ideal_solar_cell_0.5_μm_thick_by_direct_absorption_percent": 2.1}, "structure": {"cell": {"a": 8.379, "b": 5.846, "c": 7.504, "beta": 117.64}, "sites": [["Zn", "4e", 0, 0.4667, 0.25], ["Ni", "4a", 0, 0, 0], ["F", "4e", 0, 0.123, 0.25], ["F", "8f", 0.0352, 0.2993, 0.9596], ["F", "8f", 0.239, 0.0482, 0.64]], "relaxed_in": "r²SCAN+U (U = 2.4 eV on Ni)", "starting_structure": "a calculated one from the Materials Project"}, "ground_state": {"method": "r²SCAN+U", "program": "dft", "energy_above_hull_meV_per_atom": 31, "magnetic_order": "antiferromagnetic"}, "notes_on_the_results": {"notes": ["Every transition is moved up by 1.85 eV, which makes the least direct gap 3.26 eV, as in HSE06. The band gap in HSE06 is 3.11 eV, and without phonons nothing is absorbed between the two.", "The transition across r²SCAN+U's least direct gap is forbidden or nearly so: its Kane energy 2|p|²/m is under 0.01 eV. No transition at that point up to 3.0 eV higher has a mean Kane energy of 1 eV.", "The polarisations' onsets lie close together: their spread, from where one reaches 1 per μm to where all do, is 0.04 eV.", "Up to 10 eV, the mean ε₂, smoothed, has peaks of 4.1 at 4.1 eV, 2.8 at 6.0 eV and 1.5 at 7.3 eV.", "Sunlight (AM1.5G) offers 1.3 mA/cm² above the band gap of 3.11 eV, of which a film 500 nm thick on a mirror, with no reflection at its front, absorbs 0.8 by direct transitions. With only the radiative loss of a perfect absorber with that gap, a film's efficiency would be 2.1%. That is as uncertain as the absorption near the edge.", "The shift exceeds the gap that it corrects, so the strength of the absorption near the edge is uncertain. Where that absorption is strong, the index is uncertain too, even at long wavelengths. In a magnet one shift for all transitions is crude, and those within an ion's own shell, which colour many such crystals, are missing."]}, "run_times": {"this_property": ["HSE06 single point with band energies (28 atoms, 24 k-points, bands at 4 k-points, spin-polarised): 95 s on 16 vCPUs (AMD EPYC).", "r²SCAN+U single point with independent-particle optics, 2 runs (28 atoms, 144 k-points, spin-polarised): 2.6 min (1 k-point for the optics, 55 empty bands) and 34 min (95 empty bands) on 16 vCPUs (AMD EPYC).", "Together these used 10 vCPU-hours."]}}